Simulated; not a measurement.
{"formula": "CsNaFe9(PO4)6F2", "space_group": "P-1", "property": "orbital make-up of the electronic states", "method": {"name": "r²SCAN+U (U = 2.5 eV on Fe), with Löwdin's projections of the states", "program": "our DFT code", "known_error": "In our tests on eleven compounds of Cr to Ni, VASP's U, which acts on other orbitals than our DFT code's, gave the d states 1 to 9 points more of the valence edge, in one made the lowest empty state another band's, and moved the d states' centre up by up to 0.4 eV and the anion's p down by up to 0.6 in the five where those were compared, while another choice of orbitals often changes a share by 10 to 60% of itself."}, "notes": ["Our DFT code projects the states on free atoms' orbitals, made orthogonal by Löwdin's method, and our own script averages over energy, so counts and shares are approximate.", "A shell's centre is the mean energy of the middle 80% of its filled states, over all its element's atoms, and its marks are the means around their 10% and 90% points. Its count includes its share of the bonds, so a formally empty shell has one too.", "What a shell has below the lowest energy that is counted, as in the 2s bands of N, O and F, is left out, so its count can be short.", "Energies are from the valence-band top, and states are counted down to −12 eV, or −17 for Cs 5p. A shell may have gaps between its marks, so its centre is a mean and needn't be a level. Weight in a distant band can pull a mark far out, and the centre too.", "The U lowers the filled states of the shell that it acts on and raises the empty ones, so these figures depend on its size.", "The shares of the highest filled and the lowest empty state are means over any states that are degenerate with them. Those within 0.3 eV can differ, since a flatter band nearby can outweigh that state.", "The rest of the states lies in shells that aren't named, such as most elements' outer s, or in no orbital, as between the atoms. At the lowest empty state it is so large that the named shells are a poor description. Most metals' empty p shells aren't projected on, so their neighbours' counts and shares take in part of that weight.", "The empty d shell of Cs isn't projected on, so the other atoms' shares take in part of that weight.", "These states are calculated without spin–orbit coupling, which would split Cs 5p.", "The remaining notes are on the crystal's structure and ground state.", "In our tests on oxides, the gap in r²SCAN with a U missed measured ones by 0.5 eV on average, and was about as often too wide as too narrow.", "r²SCAN+U can choose the wrong magnetic order, or give one to a crystal that really has none.", "With a U, an order of the d orbitals can distort a crystal far more than it really does."], "caution": "The crystal's structure or ground state is in some doubt; see the notes after the results.", "structure": {"cell": {"a": 8.051, "b": 8.2, "c": 8.75, "alpha": 72.4, "beta": 72.51, "gamma": 81.3}, "sites": [["Cs", "1a", 0, 0, 0], ["Na", "1h", 0.5, 0.5, 0.5], ["Fe", "1b", 0, 0, 0.5], ["Fe", "2i", 0.0988, 0.4812, 0.8144], ["Fe", "2i", 0.2321, 0.2348, 0.519], ["Fe", "2i", 0.3492, 0.6445, 0.0007], ["Fe", "2i", 0.4812, 0.0956, 0.8156], ["P", "2i", 0.1766, 0.6561, 0.3319], ["P", "2i", 0.249, 0.2473, 0.1297], ["P", "2i", 0.344, 0.8214, 0.6709], ["O", "2i", 0.0444, 0.7943, 0.3885], ["O", "2i", 0.0936, 0.3377, 0.0597], ["O", "2i", 0.1171, 0.612, 0.1948], ["O", "2i", 0.1825, 0.1823, 0.319], ["O", "2i", 0.1967, 0.5029, 0.4777], ["O", "2i", 0.2006, 0.9414, 0.6086], ["O", "2i", 0.2838, 0.6385, 0.7737], ["O", "2i", 0.3354, 0.0935, 0.06], ["O", "2i", 0.3599, 0.7212, 0.2328], ["O", "2i", 0.3841, 0.8888, 0.8035], ["O", "2i", 0.3872, 0.3795, 0.0805], ["O", "2i", 0.4974, 0.1987, 0.4727], ["F", "2i", 0.2694, 0.2719, 0.7397]], "relaxed_in": "r²SCAN+U (U = 2.5 eV on Fe)", "starting_structure": "a calculated one from the Open Quantum Materials Database"}, "values": {"filled_shells": {"Cs 5p": {"electrons_per_atom": 6.0, "centre_eV": -8.01, "lower_mark_eV": -8.4, "upper_mark_eV": -6.2}, "Fe 3d": {"electrons_per_atom": 6.2, "centre_eV": -3.64, "lower_mark_eV": -6.5, "upper_mark_eV": -0.7}, "P 3p": {"electrons_per_atom": 1.0, "centre_eV": -7.18, "lower_mark_eV": -8.3, "upper_mark_eV": -4.2}, "O 2p": {"electrons_per_atom": 5.1, "centre_eV": -4.99, "lower_mark_eV": -8.4, "upper_mark_eV": -2.4}, "F 2p": {"electrons_per_atom": 5.8, "centre_eV": -5.22, "lower_mark_eV": -6.6, "upper_mark_eV": -3.4}}, "shares_within_0.3_eV_of_the_valence_band_top_percent": {"Fe 3d": 93, "O 2p": 5, "F 2p": 1, "the rest": 1}, "shares_within_0.3_eV_of_the_conduction_band_bottom_percent": {"Fe 3d": 89, "O 2p": 3, "P 3p": 1, "the rest": 7}, "shares_of_the_highest_filled_state_percent": {"Fe 3d": 93, "O 2p": 5, "the rest": 1}, "shares_of_the_lowest_empty_state_percent": {"Fe 3d": 39, "O 2p": 2, "P 3p": 1, "the rest": 59}}, "ground_state": {"method": "r²SCAN+U", "program": "our DFT code", "energy_above_hull_meV_per_atom": 2, "magnetic_order": "antiferromagnetic"}, "notes_on_the_results": {"notes": ["Cs 5p nowhere holds most of the states, so it has no band of its own.", "The remaining notes are on the crystal's structure and ground state.", "The crystal's relaxation began in space group C2/m with 43 atoms in the primitive cell, and didn't keep that symmetry.", "The electrons with a U may settle in several states, and this is the lowest that a search found in this cell."]}, "run_times": {"this_property": ["Our DFT code, r²SCAN+U single point with density of states (86 atoms, 3×3×3 k-mesh, 245-point k-mesh for the density of states, spin-polarised): 38 min on 16 vCPUs (AMD EPYC)."]}}